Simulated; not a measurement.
{"formula": "LaYO3", "space_group": "Pnma", "property": "point defect", "of": {"defect": "Dy on La's site"}, "method": {"name": "r²SCAN supercell at one k-point, searched from several starting structures in PBEsol, corrected for its size, and set against HSE06's band edges, with the 4f electrons of Dy held in the core, as many as Dy³⁺ has", "program": "VASP 6.6.1, with our DFT code for the band edges and the permittivity, and pydefect 0.10.1 for the correction", "known_error": "This sort of defect wasn't checked systematically, but donors' levels deeper than 0.1 eV were 0.4 eV from measured ones on average, and anion vacancies' 0.6 eV; any level at which the 4f shell of Dy gains or loses an electron is missing, and so is any charge that needs one; formation energies were 0.5 eV off for Schottky and Frenkel pairs, nearly all in halides, and a like calculation of neutral oxygen vacancies was 0.8 eV off."}, "notes": ["Charges from +2 to −2 were calculated, in a supercell of 80 atoms whose images lie 11.8 Å apart. There, at one mean-value k-point, away from Γ, VASP relaxed 31 defect structures with PBEsol, and then, with r²SCAN, the best at each charge that the defect held. A relaxation stops, often at its first step in the second functional, once it is predicted to gain under 4 meV more in the first or 8 meV in the second, and that gain is counted. One that runs out of steps may have up to 50 meV left. The size correction (after Kumagai and Oba) uses a static permittivity of 29 to 58 by axis.", "O₂ is taken as no richer than at 1000 K and 1 bar, and all else is at 0 K.", "An electron that might trap itself beside it wasn't sought. This Dy has no valence electron left to give once the defect's charge is 0, so at +2 the further holes are on the host's atoms. Only the nearest neighbours are listed, so longer bonds may be left out. HSE06 often makes so wide a gap too narrow, by a few tenths of an eV or, in the widest, by over 2 eV, so levels may lie further from one edge or both than is given, and one just inside the true gap may be missed. The edges' error also passes into the formation energies of charged states, and of those with a shallow or localised carrier.", "The remaining notes are on the crystal's structure and ground state.", "The gap in r²SCAN is typically 20 to 30% too narrow, by our tests."], "caution": "Some of these results are doubtful; see the notes after them.", "structure": {"cell": {"a": 6.089, "b": 8.526, "c": 5.884}, "sites": [["La", "4c", 0.049, 0.25, 0.4843], ["Y", "4a", 0, 0, 0], ["O", "4c", 0.4405, 0.25, 0.6296], ["O", "8d", 0.1937, 0.569, 0.692]], "relaxed_in": "r²SCAN", "starting_structure": "a calculated one from the Materials Project"}, "values": {"host_band_gap_eV": 6.31, "stable_charges": [0], "further_charges_may_be_stable": true, "transition_levels": [], "formation_energy_with_fermi_level_at_valence_band_top_eV": {"0": 0.59}, "formation_energy_with_fermi_level_in_mid_gap_eV": 0.59, "growth_for_these_energies": {"favours_the_defect": "most", "chemical_potentials_from_elements_at_0_K_eV": {"Dy": -8.13, "La": -7.56}, "in_equilibrium_with": ["the phases into which the crystal would decompose, in its place", "solid La₂O₃ from the Materials Project", "solid Y₂O₃ from the Materials Project", "solid DyY₁₅O₂₄ (structure by analogy)"]}}, "ground_state": {"method": "r²SCAN", "program": "our DFT code", "energy_above_hull_meV_per_atom": 16, "magnetic_order": "none"}, "notes_on_the_results": {"notes": ["Aligned by the mean electrostatic potential, HSE06's valence-band top lies 0.73 eV below r²SCAN's, and its conduction-band bottom 0.56 eV above r²SCAN's, whose gap is 5.02 eV with the supercell's settings. Unless it is said below, a deep level stays put while those edges move, so its depth changes by that edge's shift.", "With r²SCAN, VASP also ran the states that are stable or nearly so in a larger supercell, of 200 atoms whose images lie 15.8 Å apart, but not every run there finished and came to rest. So they all keep the first cell's energies.", "At a charge of 0, it has 6 O at 2.22 to 2.50 Å, where La had 6 O at 2.37 to 2.79 Å (of which 1 O is now 3.39 Å away), and lies 0.3 Å off the site. At a charge of +2, it has 6 O at 2.12 to 2.41 Å, where La had 6 O at 2.37 to 2.79 Å (of which 2 O are now 3.27 to 3.32 Å away), and lies 0.5 Å off the site, and 2 O atoms have moved 0.8 Å off their sites, and two O have formed a bond of 1.53 Å. At a charge of −2, it has 6 O at 2.22 to 2.49 Å, where La had 6 O at 2.37 to 2.79 Å (of which 1 O is now 3.47 Å away), and lies 0.3 Å off the site, and one O atom has moved 1.0 Å off its site.", "These energies put the crystal 16 meV per atom above its competing phases of other formulas, which is within the functional's error, so it is taken as level with them, which narrows the chemical potentials' range or fixes them.", "The following capture's numbers are only for information, and aren't settled, since the energy of one of its two charges isn't. At a charge of −2 the defect can capture a hole from the valence-band top, which frees 5.45 eV. The atoms then move, by 3.9 amu^½ Å in mass-weighted distance, and give 0.75 eV to phonons, so the emission peaks at 4.71 eV. Of that relaxation, 0.29 eV is the correction for the cell's size, mostly for the ions' polarisation beyond it. The motion and its forces are only those within the cell. By the forces that set off that motion, the phonons' mean energy is 49 meV. That makes the band 0.45 eV wide at half its height in the cold, and 0.52 eV at 300 K. The classical barrier to capture and the Huang–Rhys factor are too sensitive to the small forces that were left on the initial structure to be given. Any error in HSE06's gap passes into these energies. This capture is at the level (−1/−2), 5.45 eV above the valence-band top and 0.86 eV below the conduction-band bottom. That isn't among the levels above, since the state at a charge of −1 misses being stable by 0.01 eV where it comes nearest. In that state, with one unpaired electron and 70% of the atoms' spin on one La and two Y, it has 6 O at 2.21 to 2.52 Å, where La had 6 O at 2.37 to 2.79 Å (of which 1 O is now 3.45 Å away), and lies 0.3 Å off the site, and one O atom has moved 0.8 Å off its site. Stiff modes rule the phonons' mean energy, so a Huang–Rhys factor made from it would be a lower bound. This isn't the light of a transition within Dy's own d or f shells, which wasn't calculated. The hole is taken from its band's edge, though by this method it first traps itself in this crystal, by 0.43 eV, which would lower the zero-phonon line by as much. In our tests in GaN, this method's emission peaks were 0.15 to 0.9 eV too low.", "The 4f electrons of Dy are held in the core, so any band edge, level or trapping that they would bring is left out. Much of the conduction-band bottom lies on La, whose 4f levels r²SCAN misplaces, so the defect's levels are less sure than usual.", "The last two holes at a charge of +2 were also put into the perfect crystal, with their distortion, and relaxed as the defect was. Their level there is 0.65 eV above the valence-band top. The defect's own level can't be set directly against that, since its size correction puts the whole charge at the guest. With the guest and the pair corrected as two point charges instead, the defect binds each hole 0.13 eV more deeply than the perfect crystal does. The crystal may also hold a deeper pair of another kind, which wasn't sought. The last two electrons at a charge of −2 were also put into the perfect crystal, with their distortion, and relaxed as the defect was. Their level there is 5.61 eV above the valence-band top. The defect's own level can't be set directly against that, since its size correction puts the whole charge at the guest. With the guest and the pair corrected as two point charges instead, the defect binds each electron 0.12 eV more deeply than the perfect crystal does. The crystal may also hold a deeper pair of another kind, which wasn't sought.", "At a charge of +2 the last two holes are bound hardly more deeply, if at all, than a pair that the perfect crystal holds by itself. So they may well be the host's, and that charge isn't counted. At a charge of −2 the last two electrons are bound hardly more deeply, if at all, than a pair that the perfect crystal holds by itself. So they may well be the host's, and that charge isn't counted. Whether a charge more positive than 0 is stable isn't known, since that turns on an energy that this method can't give. Whether a charge more negative than 0 is stable isn't known, since that turns on an energy that this method can't give.", "These numbers aren't settled, and are only for information. With the Fermi level at the valence-band top, the formation energy came out at −0.98 eV at a charge of +2, −0.08 eV at +1, 6.06 eV at −1 and 11.51 eV at −2. Counted from the valence-band top, the runs put the level (+2/0) at 0.79 eV and the level (0/−2) at 5.46 eV."]}, "run_times": {"this_property": ["Our DFT code, r²SCAN single point (20 atoms, 36 k-points): 6 s on 4 vCPUs (AMD EPYC 9R45).", "Our DFT code, HSE06 single point with band energies (20 atoms, 24 k-points, bands at 8 k-points): 1.9 min on 16 vCPUs (AMD EPYC).", "Our DFT code, r²SCAN single point with band energies (20 atoms, 64 k-points, bands at 4 k-points): 11 s on 4 vCPUs (AMD EPYC).", "Our DFT code, r²SCAN DFPT Γ-point phonons, permittivity and Born charges with their ground state (20 atoms, 36 k-points, further k-points of its own for the field's response): 5 s on one H100 GPU.", "pydefect, finite-size charge corrections, 60 runs: 2 to 4 s each on 4 vCPUs, summing to 2.5 min.", "Its runs, timed or not, include those on the perfect crystal, and any on an element, but not those behind its hull of competing phases."]}}